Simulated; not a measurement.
{"formula": "Sr2AgBiS4", "space_group": "P2/m", "property": "spin–orbit splittings at the band edges", "method": {"name": "r²SCAN with spin–orbit coupling", "program": "dft", "known_error": "In our tests on 11 semiconductors with no atom heavier than tellurium, r²SCAN's split-off energies were typically 5% under the measured ones (in Carrier and Wei, arXiv:cond-mat/0403409), while its gaps are usually too narrow, and its spin splittings have had only one test against measurement (Sakano et al., arXiv:1205.3005)."}, "notes": ["The bands, and so the gap, were made self-consistent with spin–orbit coupling, with no atom moved.", "The crystal has an inversion, which with time reversal keeps every level twofold, so no band's spins are split.", "Coordinates of k are in the reciprocal axes of the conventional cell.", "The remaining notes are on the crystal's structure and ground state.", "r²SCAN+rVV10 puts Cu's and Ag's filled d levels too high, so such a compound's gap is typically 0.6 to 1.1 eV too narrow, and can close.", "With spin–orbit coupling a gap in r²SCAN+rVV10 is usually too narrow, so it needn't be nearer the real one than the gap without."], "values": {"r²SCAN_gap_without_the_coupling_eV": 1.27, "r²SCAN_gap_with_the_coupling_eV": 0.79, "valence_top_at": "zone-boundary point k = (0.5, 0, 0)", "conduction_bottom_at": "zone-boundary point k = (0.5, 0, 0)", "valence_spin_splitting_meV": 0, "valence_spin_splitting_coefficient_α_eV_Å": 0, "conduction_spin_splitting_meV": 0, "conduction_spin_splitting_coefficient_α_eV_Å": 0}, "structure": {"cell": {"a": 7.003, "b": 4.157, "c": 7.197, "beta": 109.83}, "sites": [["Ag", "1a", 0, 0, 0], ["Sr", "1e", 0.5, 0.5, 0], ["Sr", "1g", 0.5, 0, 0.5], ["Bi", "1f", 0, 0.5, 0.5], ["S", "2m", 0.2368, 0, 0.7427], ["S", "2n", 0.2344, 0.5, 0.249]], "relaxed_in": "r²SCAN+rVV10", "starting_structure": "a calculated one from the Alexandria database"}, "ground_state": {"method": "r²SCAN+rVV10", "program": "dft", "energy_above_hull_meV_per_atom": 76, "magnetic_order": "none"}, "notes_on_the_results": {"notes": ["Without the coupling, the conduction edge at the zone-boundary point k = (0.5, 0, 0) has three levels within 1.46 eV. With it, the second pair of levels there lies 1.47 eV higher than the first, and the third 2.18 eV higher. The closest fit to one threefold level has a split-off energy of 1.44 eV. That doesn't count as a value, since levels so far apart may be unrelated, and fit by chance.", "Without the coupling, the valence edge isn't a threefold level that lies clear of the other bands, so it gets no split-off energy."]}, "run_times": {"this_property": ["r²SCAN single point, 2 runs (8 atoms): 7 s (54 k-points) and 12 s (210 k-points) on 4 vCPUs (AMD EPYC).", "r²SCAN single point with band energies, 3 runs (8 atoms, 54 k-points): from 9 s (bands at 22 k-points) to 13 s (bands at 114 k-points) on 4 vCPUs (AMD EPYC), summing to 32 s.", "r²SCAN+SOC single point with band energies (8 atoms, 54 k-points, with a search for the band edges over many further k-points): 9 s on 16 vCPUs (AMD EPYC).", "Together these used 5.8 vCPU-minutes."]}}